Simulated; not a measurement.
{"formula": "Cu2FeSnS4", "space_group": "I-42m", "property": "dielectric response", "method": {"name": "r²SCAN finite displacements for the vibrations and the Born charges, by forces and Berry phases, and PBEsol+U (U = 3.5 eV on Fe) perturbation theory for the electronic permittivity, at 0 K, in its magnetic order and averaged over that order's domains", "program": "dft", "known_error": "In our tests on magnetic insulators, nearly all with a U, PBEsol's electronic permittivity on its own structures was typically 17% above the measured one (17 crystals, whose mean errors ran from 5 to 40%), and in CrN, where it stood in as it does here, both permittivities were about 35% above those of one measured film."}, "notes": ["The indices and the reflectance, at normal incidence, hold well below the gap and above the vibrations, and the polarisability is by Clausius and Mossotti's relation. A single permittivity is a mean over directions, and the single index and the reflectance follow from the mean electronic permittivity. The principal indices are listed lowest first, and the birefringence is their spread.", "Tensors have x along a and y in the plane of a and b, and a Born tensor is that of the atom at its site's listed position, with a row for each direction of the field.", "The listed frequencies are harmonic, at Γ and transverse, with each degenerate set given once. Stability away from Γ wasn't calculated.", "The static permittivity is for a cell that keeps its shape, so it leaves out any part from a piezoelectric strain.", "The values leave out spin–orbit coupling.", "The remaining notes are on the crystal's structure and ground state.", "r²SCAN can choose the wrong magnetic order, or give one to a crystal that really has none."], "caution": "Some of these results are doubtful; see the notes after them.", "values": {"static_permittivity": 13.4, "electronic_permittivity": 11.7, "ionic_permittivity": 1.67, "refractive_index": 3.42, "principal_refractive_indices": [3.371, 3.45, 3.45], "birefringence": 0.079, "reflectance_below_the_gap": 0.3, "electronic_polarisability_Å3_per_formula_unit": 29.4, "static_permittivity_tensor": [[13.7, 0, 0], [0, 13.7, 0], [0, 0, 12.8]], "electronic_permittivity_tensor": [[11.9, 0, 0], [0, 11.9, 0], [0, 0, 11.4]], "born_charges_e": [{"site": "Cu", "mean": 0.71, "tensor": [[0.8, 0.14, 0], [-0.14, 0.8, 0], [0, 0, 0.53]]}, {"site": "Fe", "mean": 1.45, "tensor": [[1.2, 0, 0], [0, 1.2, 0], [0, 0, 1.97]]}, {"site": "Sn", "mean": 3.03, "tensor": [[3.17, 0, 0], [0, 3.17, 0], [0, 0, 2.75]]}, {"site": "S", "mean": -1.48, "tensor": [[-1.49, -0.53, 0.14], [-0.53, -1.49, 0.14], [0.12, 0.12, -1.45]]}], "infrared_active_frequencies_cm-1": [82, 97, 103, 152, 167, 246, 302, 305, 325, 335], "permittivity_that_each_adds": [0.02, 0.02, 0.03, 0.02, 0.06, 0.49, 0.39, 0.1, 0.49, 0.05], "other_optical_frequencies_cm-1": [83, 277, 279, 289, 312], "highest_polar_longitudinal_frequency_cm-1": 339}, "measured": ["Measured on Cu2FeSnS4 (I-42m): highest zone-centre phonon 350 cm⁻¹ (nanostructure, 295 K, far-infrared reflectivity)."], "structure": {"cell": {"a": 5.448, "c": 10.623}, "sites": [["Cu", "4d", 0, 0.5, 0.25], ["Fe", "2a", 0, 0, 0], ["Sn", "2b", 0, 0, 0.5], ["S", "8i", 0.2391, 0.2391, 0.1321]], "relaxed_in": "r²SCAN", "starting_structure": "a measured one from the Crystallography Open Database"}, "ground_state": {"method": "r²SCAN", "program": "dft", "energy_above_hull_meV_per_atom": 21, "magnetic_order": "antiferromagnetic"}, "notes_on_the_results": {"notes": ["Perturbation theory here doesn't take r²SCAN with spin, so the electronic permittivity is PBEsol+U's, on the same structure. HSE06 gave no electronic permittivity. The response to a field didn't converge with the k-points of our usual mesh, and no finer one was run. So PBEsol stood in for HSE06, with a U of 3.5 eV on Fe. In our tests PBEsol+U's value was 8 to 34% above HSE06's in seven magnets, and 81% in one with a narrow gap, so it doesn't compare well with another crystal's in HSE06.", "Of the 1.67 that the ions add to the mean permittivity, 0.49 comes from the vibration at 246 cm⁻¹ (kinetic energy 74% S and 21% Cu), 0.49 from that at 325 cm⁻¹ (82% S and 17% Sn) and 0.39 from that at 302 cm⁻¹ (57% S and 35% Fe). The polar vibrations' mean frequency, weighted by what each adds and taken over inverse squares, is 274 cm⁻¹. That leaves out those under 152 cm⁻¹, which together add only 0.07.", "The lowest optical vibration's kinetic energy is 48% Cu, 26% Sn and 16% S, and the highest one's 85% S and 13% Sn.", "With so narrow a gap the electronic permittivity can be far off.", "For comparison, the crystal was relaxed again and calculated wholly in PBEsol, with a U of 3.5 eV on Fe. Its volume there is 1.3% smaller. That gives a mean electronic permittivity of 11.60 and a static one of 13.5, with the lowest vibration at 77 cm⁻¹. That relaxation, and any run in PBEsol with phonons or Berry phases, count in this record's times, but not in its values.", "The remaining notes are on the crystal's structure and ground state.", "Without a U, the gap in r²SCAN of a compound with moments on an open d shell can be several times too narrow."]}, "run_times": {"this_property": ["r²SCAN finite-difference Γ-point phonons with their ground state (16 atoms, 128 k-points, spin-polarised): 29 min on 16 vCPUs (Intel Xeon).", "r²SCAN single point with Berry-phase polarisation, 18 runs (16 atoms, 180 k-points, spin-polarised): 1.7 to 5.3 min each on 16 vCPUs, summing to 60 min.", "HSE06 single point (16 atoms, 36 k-points, spin-polarised): 97 s on 16 vCPUs (AMD EPYC).", "HSE06 DFPT permittivity and Born charges with their ground state (16 atoms, 36 k-points, spin-polarised): 46 min on 32 vCPUs (AMD EPYC).", "PBEsol+U single point, 8 runs (16 atoms, spin-polarised): from 8 s (16 k-points, light settings) to 53 s (128 k-points) on 4 vCPUs (AMD EPYC), summing to 3.2 min.", "PBEsol+U search for the lowest filling of the orbitals, 3 runs (16 atoms, 8 k-points, spin-polarised, light settings): 10 to 28 s each on 4 vCPUs (AMD EPYC), summing to 49 s.", "PBEsol+U single point with band energies, 2 runs (16 atoms, 128 k-points, bands at 76 k-points, spin-polarised): 42 to 44 s each on 16 vCPUs (AMD EPYC).", "PBEsol+U single point with band energies, 2 runs (16 atoms, 128 k-points, bands at 4 k-points, spin-polarised): 42 to 48 s each on 4 vCPUs (AMD EPYC).", "PBEsol+U DFPT permittivity and Born charges with their ground state, 3 runs (16 atoms, spin-polarised): from 6.5 min (128 k-points, 1,024-point k-mesh for the field's response in a reduced basis) to 52 min (480 k-points) on 32 vCPUs, summing to 99 min.", "PBEsol+U relaxation (16 atoms, 60 k-points, spin-polarised, 6 steps): 31 s on 16 vCPUs (AMD EPYC).", "PBEsol+U DFPT Γ-point phonons, permittivity and Born charges with their ground state (16 atoms, 128 k-points, 1,024-point k-mesh for the field's response in a reduced basis, spin-polarised): 27 min on 32 vCPUs (AMD EPYC).", "Together these used 117 vCPU-hours."]}}